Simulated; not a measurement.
{"formula": "SrCuVSe3", "space_group": "P2_1/m", "property": "plasma frequency and Fermi velocity", "method": {"name": "r²SCAN", "program": "The DFT code and BoltzTraP2 26.3.1", "known_error": "In our tests on 28 metals, its plasma frequencies missed the measured ones by 13% in the median and were mostly too high, most of all in the magnets Fe and FeSn, at 1.7 and 2.6 times the measured."}, "notes": ["BoltzTraP2 interpolated the bands from 576 irreducible k-points. The sums over the Fermi surface are at 300 K, without spin–orbit coupling. The plasma frequency is Drude's, unscreened. All electrons are taken to have one mean free path λ, which isn't calculated. Correlations that make electrons heavier are left out.", "These are the figures of the magnetic order that is given, and can change much with that order.", "The remaining notes are on the crystal's structure and ground state.", "Without a U, r²SCAN can turn an insulating sulfide or selenide with moments into a metal, as r²SCAN did GaV₄S₈ in our tests, though most such metals had no gap in HSE06 either.", "r²SCAN can give a metal moments that are too large, or that the real one lacks, and can choose the wrong order."], "caution": "The crystal's structure or ground state is in some doubt; see the notes after the results.", "values": {"plasma_frequency_eV": 0.61, "rms_fermi_velocity_1e5_m_per_s": 0.94, "resistivity_times_mean_free_path_1e-16_ohm_m2": 135, "lowest_plasma_frequency_eV": 0.42, "highest_plasma_frequency_eV": 0.81, "resistivity_times_mean_free_path_along_best_axis_1e-16_ohm_m2": 85.1, "resistivity_times_mean_free_path_along_worst_axis_1e-16_ohm_m2": 261, "spin_polarisation_of_current_percent": 100}, "structure": {"cell": {"a": 7.908, "b": 3.932, "c": 8.907, "beta": 106.58}, "sites": [["Sr", "2e", 0.2098, 0.25, 0.2469], ["Cu", "2e", 0.082, 0.25, 0.5897], ["V", "2e", 0.6797, 0.25, 0.1595], ["Se", "2e", 0.1093, 0.25, 0.8645], ["Se", "2e", 0.5461, 0.25, 0.8547], ["Se", "2e", 0.7565, 0.25, 0.4623]], "relaxed_in": "r²SCAN", "starting_structure": "a calculated one from the Open Quantum Materials Database"}, "ground_state": {"method": "r²SCAN", "program": "dft", "energy_above_hull_meV_per_atom": 64, "magnetic_order": "ferromagnetic", "kind_of_order_is_decided_in_this_method": false}, "notes_on_the_results": {"notes": ["The plasma frequency is 0.81 eV along b, 0.52 at 6° from [101] and 0.42 along [10−1], with a root mean square of 0.61.", "The resistivity times λ is 85.1 × 10⁻¹⁶ Ω m² along b, 150 at 10° from [101] and 261 at 3° from [10−1], with a harmonic mean of 135.", "The mean plasma frequency is 0.61 eV for the majority spin and 0.01 eV for the minority spin, which add in squares. In these sums the two spins have 0.35 and 0.00 states per eV and atom. With one relaxation time, the current's spin polarisation is 100%, in favour of the majority spin.", "The remaining notes are on the crystal's structure and ground state.", "The search of magnetic orders also led to another form, with space group P-1 and 22.10 Å³ per atom, which is 4 meV per atom lower.", "The magnetic order is undecided, since the lowest states are too close to rank with confidence."]}, "run_times": {"this_property": ["r²SCAN single point with band energies, 5 runs (12 atoms, 384 k-points, spin-polarised): from 41 s (bands at 84 k-points) to 74 s (bands at 576 k-points) on 16 vCPUs (AMD EPYC), summing to 5.1 min.", "BoltzTraP2, band interpolation and Boltzmann transport, 3 runs (12 atoms, 7 bands): from 2 s (84 irreducible k-points) to 3 s (576 irreducible k-points) on 4 vCPUs (AMD EPYC), summing to 8 s.", "Together these used 82 vCPU-minutes."]}}